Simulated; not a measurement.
{"formula": "Co2(SO4)3", "space_group": "Pbcn", "property": "refractive index and optical absorption", "method": {"name": "r²SCAN+U by independent particles, moved to HSE06's gap, without excitons, local fields, phonons or spin–orbit coupling", "program": "dft", "known_error": "We have no test on magnets, and in our tests on 54 other crystals with direct gaps over 1.2 eV, it missed the refractive index measured below the gap by 3% on average."}, "notes": ["In a magnet one shift for all transitions is crude, and those within an ion's own shell, which colour many such crystals, are missing.", "The onsets share the error of HSE06's gap. In our tests on 44 magnetic insulators of 3d metals, HSE06 missed the measured gap, mostly an edge of absorption, by 0.7 eV on average, and was usually too wide.", "The remaining notes are on the crystal's structure and ground state.", "In our tests on oxides, the gap in r²SCAN with a U missed measured ones by 0.5 eV on average, and was about as often too wide as too narrow.", "r²SCAN+U can choose the wrong magnetic order, or give one to a crystal that really has none."], "structure": {"cell": {"a": 11.598, "b": 8.446, "c": 8.452}, "sites": [["Co", "8d", 0.1225, 0.2495, 0.047], ["S", "4c", 0, 0.5238, 0.25], ["S", "8d", 0.1491, 0.0916, 0.3877], ["O", "8d", 0.0292, 0.1396, 0.4075], ["O", "8d", 0.0415, 0.3789, 0.88], ["O", "8d", 0.0961, 0.4209, 0.1955], ["O", "8d", 0.1574, 0.0848, 0.8999], ["O", "8d", 0.194, 0.1328, 0.2302], ["O", "8d", 0.2196, 0.1631, 0.5133]], "relaxed_in": "r²SCAN+U (U = 2.3 eV on Co)", "starting_structure": "a calculated one from the Alexandria database"}, "values": {"refractive_index_at_long_wavelengths": 1.95, "electronic_permittivity": 3.81, "refractive_index_at_589_nm": 2.18, "refractive_index_at_589_nm_by_polarisation": {"along a": 2.04, "along b": 2.32, "along c": 2.17}, "birefringence_at_long_wavelengths": 0.176, "birefringence_at_589_nm": 0.278, "abbe_number": null, "onset_of_direct_absorption_at_1_per_μm_eV": 2.62, "onset_above_band_gap_eV": 0.08, "onset_of_direct_absorption_at_10_per_μm_eV": 2.71, "direct_absorption_at_589_nm_per_μm": 0, "efficiency_of_an_ideal_solar_cell_0.5_μm_thick_by_direct_absorption_percent": 10.2}, "ground_state": {"method": "r²SCAN+U", "program": "dft", "energy_above_hull_meV_per_atom": 38, "magnetic_order": "antiferromagnetic", "kind_of_order_is_decided_in_this_method": false}, "notes_on_the_results": {"notes": ["Every transition is moved up by 1.21 eV, which makes the least direct gap 2.53 eV, as in HSE06. That is also its band gap.", "The transition across r²SCAN+U's least direct gap, at Γ, is forbidden or nearly so: its Kane energy 2|p|²/m is under 0.01 eV. No transition at that point up to 3.0 eV higher has a mean Kane energy of 1 eV.", "The polarisations' onsets lie close together: their spread, from where one reaches 1 per μm to where all do, is 0.06 eV.", "Up to 10 eV, the mean ε₂, smoothed by 0.1 eV, has peaks of 6.9 at 3.1 eV, 2.2 at 4.0 eV, 1.6 at 5.5 eV and 0.79 at 7.0 eV.", "The mean index rises by 0.4236 from 656 to 486 nm, for an Abbe number of 2.8, which doesn't count, since the crystal absorbs at or near those wavelengths.", "Sunlight (AM1.5G) offers 5.8 mA/cm² above the band gap of 2.53 eV, of which a film 500 nm thick on a mirror, with no reflection at its front, absorbs 5.0. With only the radiative loss of a perfect absorber with that gap, a film's efficiency would be 10.2%.", "The remaining notes are on the crystal's structure and ground state.", "Another structure of this formula, one built by analogy with a form of Fe₂S₃O₁₂, in space group P-1, lies 8 meV per atom below the crystal."]}, "run_times": {"this_property": ["HSE06 single point with band energies (68 atoms, 8 k-points, bands at 4 k-points, spin-polarised): 5.4 min on 32 vCPUs (Intel Xeon).", "r²SCAN+U single point with independent-particle optics (68 atoms, 72 k-points, 36-point k-mesh for the optics, 473 bands, k·p interpolation between the k-points, spin-polarised): 3.6 min on 16 vCPUs (AMD EPYC).", "r²SCAN+U single point with independent-particle optics (68 atoms, 72 k-points, 1 k-point for the optics, 124 empty bands, spin-polarised): 14 min on 16 vCPUs (Intel Xeon).", "Together these used 7.6 vCPU-hours."]}}